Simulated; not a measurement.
{"formula": "Sc2(CN2)3", "space_group": "R-3c", "property": "point defect", "of": {"defect": "N vacancy"}, "method": {"name": "r²SCAN supercell at one k-point, searched from several starting structures in PBEsol, corrected for its size, and set against HSE06's band edges", "program": "VASP 6.6.1, with our DFT code for the band edges and the permittivity, and pydefect 0.10.1 for the correction", "known_error": "Seven anion vacancies' levels were 0.6 eV from measured ones on average; formation energies were 0.5 eV off for Schottky and Frenkel pairs, nearly all in halides, and a like calculation of neutral oxygen vacancies was 0.8 eV off."}, "notes": ["Charges from +3 to −3 were calculated, in a supercell of 66 atoms whose images lie 10.2 Å apart. There, at one mean-value k-point, away from Γ, VASP relaxed 13 defect structures with PBEsol, and then, with r²SCAN, the best at each charge that the defect held. A relaxation stops, often at its first step in the second functional, once it is predicted to gain under 4 meV more in the first or 8 meV in the second, and that gain is counted. One that runs out of steps may have up to 50 meV left. The size correction (after Kumagai and Oba) uses a static permittivity of 7.6 to 18.4 by axis.", "The remaining notes are on the crystal's structure and ground state.", "The gap in r²SCAN is typically 20 to 30% too narrow, by our tests."], "caution": "Some of these results are doubtful; see the notes after them.", "values": {"host_band_gap_eV": 4.67, "stable_charges": [1, 0, -1], "further_charges_may_be_stable": true, "transition_levels": [{"charges": "+1/0", "above_valence_band_eV": 3.52, "below_conduction_band_eV": 1.15}, {"charges": "0/-1", "above_valence_band_eV": 3.89, "below_conduction_band_eV": 0.78}], "formation_energy_with_fermi_level_at_valence_band_top_eV": {"+1": -0.4, "0": 3.12, "-1": 7.01}, "formation_energy_with_fermi_level_in_mid_gap_eV": 1.94, "growth_for_these_energies": {"chemical_potentials_from_elements_at_0_K_eV": {"N": -0.2}, "in_equilibrium_with": ["elemental C", "solid ScN from the Materials Project"]}, "unpaired_electrons": {"+1": 0, "0": 1, "-1": 2}, "capture_of_a_carrier": {"charge_before": 0, "captures": "hole", "zero_phonon_line_eV": 3.52, "relaxation_energy_eV": 0.74, "mean_phonon_energy_meV": 100, "huang_rhys_factor": null, "classical_barrier_to_nonradiative_capture_eV": 2.63, "emission_peak_if_radiative_eV": 2.78, "emission_width_at_300_K_eV": 0.65}}, "structure": {"cell": {"a": 5.958, "c": 28.96}, "sites": [["Sc", "12c", 0, 0, 0.1649], ["C", "18e", 0.3026, 0, 0.25], ["N", "36f", 0.0011, 0.4021, 0.957]], "relaxed_in": "r²SCAN", "starting_structure": "a calculated one from the Materials Project"}, "ground_state": {"method": "r²SCAN", "program": "our DFT code", "energy_above_hull_meV_per_atom": 0, "magnetic_order": "none"}, "notes_on_the_results": {"notes": ["Aligned by the mean electrostatic potential, HSE06's valence-band top lies 0.46 eV below r²SCAN's, and its conduction-band bottom 0.50 eV above r²SCAN's, whose gap is 3.71 eV with the supercell's settings. Unless it is said below, a deep level stays put while those edges move, so its depth changes by that edge's shift.", "At a charge of +1, its nearest C (at first 1.22 Å away) moves about 0.4 Å inwards. At a charge of 0, with one unpaired electron and 59% of the atoms' spin on three Sc, its nearest C (at first 1.22 Å away) moves about 0.35 Å inwards. At a charge of −1, with two unpaired electrons and 59% of the atoms' spin on two Sc and one C, its nearest C (at first 1.22 Å away) moves about 0.45 Å inwards. At a charge of −3, its nearest C (at first 1.22 Å away) moves about 0.2 Å inwards.", "By these energies the crystal can't form from N₂ at 1000 K and 1 bar (−1.03 eV for N), so the growth that needs the least of that gas is taken, whether or not it is the best.", "At a charge of 0 the defect can capture a hole from the valence-band top, which frees 3.52 eV. The atoms then move, by 2.9 amu^½ Å in mass-weighted distance, and give 0.74 eV to phonons, so the emission peaks at 2.78 eV. Of that relaxation, 0.30 eV is the correction for the cell's size, mostly for the ions' polarisation beyond it. The motion and its forces are only those within the cell. By the forces that set off that motion, the phonons' mean energy is 100 meV, and so the Huang–Rhys factor is 7.3. That makes the band 0.64 eV wide at half its height in the cold, and 0.65 eV at 300 K. The two states' parabolas cross 2.6 eV up, which is the classical barrier to capture without light. Any error in HSE06's gap passes into these energies. Stiff modes rule the phonons' mean energy, and far softer ones the atoms' motion, so that Huang–Rhys factor can't be trusted. The hole is taken from its band's edge, though by this method it first traps itself in this crystal, by 0.42 eV, which would lower the zero-phonon line by as much. In our tests in GaN, this method's emission peaks were 0.15 to 0.9 eV too low.", "At a charge of −3, but for the move of the conduction-band bottom to HSE06's, electrons are bound hardly more deeply than in the perfect crystal, if at all, and may lie on the host. So that charge isn't counted. Whether a charge more negative than −1 is stable isn't known, since that turns on an energy that this method can't give.", "These numbers aren't settled, and are only for information. With the Fermi level at the valence-band top, the formation energy came out at 11.09 eV at a charge of −2 and 15.05 eV at −3. Counted from the valence-band top, the runs put the level (−1/−3) at 4.02 eV.", "With the Fermi level less than 0.40 eV above the valence-band top its energy is below zero, so it would form until it had pushed the Fermi level back.", "Each charge's spin was chosen at a k-point that splits degenerate levels, and in PBEsol unless another came close there, so a higher one may be the true one. HSE06 often makes so wide a gap too narrow, by a few tenths of an eV or, in the widest, by over 2 eV, so levels may lie further from one edge or both than is given, and one just inside the true gap may be missed. The edges' error also passes into the formation energies of charged states, and of those with a shallow or localised carrier."]}, "run_times": {"this_property": ["Our DFT code, r²SCAN single point (22 atoms, 32 k-points): 6 s on 4 vCPUs (AMD EPYC 9R45).", "Our DFT code, HSE06 single point with band energies (22 atoms, 25 k-points, bands at 6 k-points): 93 s on 16 vCPUs (AMD EPYC).", "Our DFT code, r²SCAN single point with band energies (22 atoms, 64 k-points, bands at 4 k-points): 9 s on 4 vCPUs (AMD EPYC).", "Our DFT code, r²SCAN DFPT Γ-point phonons, permittivity and Born charges with their ground state (22 atoms, 32 k-points, further k-points of its own for the field's response): 82 s on 4 vCPUs (Intel Xeon 6975P-C).", "pydefect, finite-size charge corrections, 16 runs: 2 s each on 4 vCPUs (AMD EPYC), summing to 32 s.", "Its runs, timed or not, include those on the perfect crystal, and any on an element, but not those behind its hull of competing phases."]}}